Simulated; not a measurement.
{"formula": "KCaFeCl5", "space_group": "C2/c", "property": "effective masses", "method": {"name": "r²SCAN+U+rVV10 without spin–orbit coupling or phonons, as the bare bands' conductivity masses, averaged over each edge's carriers at 300 K", "program": "The DFT code and BoltzTraP2 26.3.1"}, "notes": ["A carrier's mass is the harmonic mean over directions.", "The distance to the next band is the least at one k-point, among the states within 0.1 eV of the edge.", "The moments are held in their order, which a real crystal may have lost at 300 K. Another order, even of nearly the same energy, can halve or double a heavy mass.", "Values are capped at 50 mₑ. A heavier mass is only rough, and the interpolation's noise can make it far too light.", "These masses can depend strongly on the U, and with the same U two codes differed by a quarter in one of our tests. Real carriers in such a crystal may hop as small polarons, which are left out.", "The remaining notes are on the crystal's structure and ground state.", "In our tests on five chlorides and bromides, the gap in r²SCAN with a U was up to 1.5 eV too narrow.", "r²SCAN+U+rVV10 can choose the wrong magnetic order, or give one to a crystal that really has none."], "caution": "Some of these results are doubtful; see the notes after them.", "structure": {"cell": {"a": 8.661, "b": 11.808, "c": 9.582, "beta": 111.93}, "sites": [["K", "4e", 0, 0.348, 0.25], ["Ca", "4a", 0, 0, 0], ["Fe", "4e", 0, 0.6814, 0.25], ["Cl", "4e", 0, 0.0912, 0.25], ["Cl", "8f", 0.1227, 0.2085, 0.6199], ["Cl", "8f", 0.174, 0.4341, 0.9427]], "relaxed_in": "r²SCAN+U+rVV10 (U = 2.5 eV on Fe)", "starting_structure": "a calculated one from the Alexandria database"}, "values": {"electron_mass_mₑ": "over 50", "electron_masses_by_direction_mₑ": {"at 16° from [10−1]": "over 50", "at 10° from [101]": "over 50", "along b": "over 50"}, "electron_density_of_states_mass_mₑ": 22, "effective_density_of_conduction_states_at_300_K_per_cm3": 2.6e+21, "distance_to_the_next_conduction_band_of_its_spin_eV": 0.0, "hole_mass_mₑ": 29, "hole_masses_by_direction_mₑ": {"at 9° from [101]": 19, "at 3° from [10−1]": 20, "along b": "over 50"}, "hole_density_of_states_mass_mₑ": 11, "effective_density_of_valence_states_at_300_K_per_cm3": 8.6e+20, "distance_to_the_next_valence_band_of_its_spin_eV": 0.0}, "ground_state": {"method": "r²SCAN+U+rVV10", "program": "dft", "energy_above_hull_meV_per_atom": 58, "magnetic_order": "antiferromagnetic", "kind_of_order_is_decided_in_this_method": false}, "notes_on_the_results": {"notes": ["Electrons: 250 mₑ at 16° from [10−1], 350 at 10° from [101] and 5000 along b, with a harmonic mean of 430. Their density-of-states mass, with all bands and valleys, is 22.0 mₑ. At the edge's own wavevector, the next band of its spin lies 0.02 eV higher. Among the states within 0.1 eV of the edge, that vertical distance falls to zero.", "Holes: 19.0 mₑ at 9° from [101], 20.3 at 3° from [10−1] and 1500 along b, with a harmonic mean of 29.2. Their density-of-states mass, with all bands and valleys, is 10.6 mₑ. At the edge's own wavevector, the next band of its spin lies 0.10 eV lower. Among the states within 0.1 eV of the edge, that vertical distance falls to zero.", "The magnetic cell is twice as large as the crystal's primitive cell. That folds the bands, so the next band can be the same one, brought from another wavevector.", "A check of the slopes at some points suggests that the interpolation makes the electrons about 8% too heavy.", "The remaining notes are on the crystal's structure and ground state.", "The magnetic order is undecided, since the lowest states are too close to rank with confidence.", "The gap depends on the order: in r²SCAN+U+rVV10 and on the same k-points, another state, with a net moment of 4.0 μB per formula unit, has a gap that is 0.06 eV narrower."], "on_the_method": {"known_error": "We have no test on magnets or on bands as narrow as its electrons' and holes', whose masses depend strongly on the functional and the U, and whose real carriers often hop as small polarons."}}, "run_times": {"this_property": ["r²SCAN+U+rVV10 single point with band energies, 6 runs (32 atoms, 48 k-points, spin-polarised): from 47 s (bands at 52 k-points) to 5.5 min (bands at 160 k-points) on 16 vCPUs, summing to 16 min.", "BoltzTraP2, band interpolation and Boltzmann transport (32 atoms, 16 bands, 34 irreducible k-points): 6 s on 4 vCPUs (AMD EPYC).", "Together these used 4.3 vCPU-hours."]}}